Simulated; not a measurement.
{"formula": "AgVF5", "space_group": "C2/c", "property": "magnetic ordering temperature, exchange couplings and magnons", "method": {"name": "r²SCAN+U (U = 1 eV on V) fit to collinear orders' energies, with a classical Monte Carlo", "program": "The DFT code and UppASD 6.0.2", "known_error": "On oxides and fluorides with a U it was mostly too low, and came within a quarter of the measured ordering temperature for 7 of 9 in our first test but only 1 of 11 in a second, where it gave 0.1 to 2 times the measured one, and it was far too high for a ferromagnetic iodide."}, "notes": ["These values belong to the calculated collinear order, which may well not be the real one, and another order would have others.", "The couplings are from the energies of collinear orders, with the relaxed crystal held. 14 runs were made, in cells of up to 28 atoms. The k-meshes have 48 to 96 points.", "The Curie–Weiss temperature is much rougher than an ordering temperature, and can have the wrong sign where couplings compete.", "A coupling's neighbours are the number of such pairs that an atom of its first site has, on average.", "With the same couplings, quantum spins S would have mean-field and Curie–Weiss temperatures (S + 1)/S times as large as these classical ones.", "With a U the couplings and magnons may still be too strong. Classical spins order too low, which can hide that in the temperature.", "The remaining notes are on the crystal's structure and ground state.", "In our tests on five chlorides and bromides, the gap in r²SCAN with a U was up to 1.5 eV too narrow. We have tested no fluoride, whose gap may be several eV too narrow.", "r²SCAN+U can choose the wrong magnetic order, or give one to a crystal that really has none.", "A U can give moments to a compound with one d electron that really has none, as it does the metal SrVO₃, and VO₂, whose ions really pair."], "caution": "Some of these results are doubtful; see the notes after them.", "values": {"neel_temperature_K": 3.5, "mean_field_temperature_K": 15, "curie_weiss_temperature_K": -12, "model_keeps_the_order": null, "magnon_bandwidth_meV": null, "mean_spins_with_what_they_induce_μB": {"V": 1.0}, "chief_couplings": [{"pair": "V–V", "distance_Å": 3.74, "neighbours": 2, "spins": "opposed", "J_meV": -1.82}, {"pair": "V–V", "distance_Å": 5.55, "neighbours": 2, "spins": "parallel", "J_meV": 0.1}, {"pair": "V–V", "distance_Å": 5.55, "neighbours": 2, "spins": "parallel", "J_meV": 0.06}, {"pair": "V–V", "distance_Å": 5.6, "neighbours": 4, "spins": "opposed", "J_meV": 0.08}, {"pair": "V–V", "distance_Å": 6.73, "neighbours": 2, "spins": "opposed", "J_meV": -0.08}, {"pair": "V–V", "distance_Å": 7.47, "neighbours": 2, "spins": "parallel", "J_meV": 0.04}]}, "structure": {"cell": {"a": 7.625, "b": 8.066, "c": 7.473, "beta": 118.1}, "sites": [["Ag", "4a", 0, 0, 0], ["V", "4b", 0, 0.5, 0], ["F", "4e", 0, 0.4363, 0.25], ["F", "8f", 0.0462, 0.2913, 0.9612], ["F", "8f", 0.2265, 0.0378, 0.3585]], "relaxed_in": "r²SCAN+U (U = 1 eV on V)", "starting_structure": "a guess, made by putting other elements into another crystal's structure, and relaxing or resizing it with learned potentials"}, "ground_state": {"method": "r²SCAN+U", "program": "dft", "energy_above_hull_meV_per_atom": 0, "magnetic_order": "antiferromagnetic"}, "notes_on_the_results": {"notes": ["They are fitted to E = −Σ J e·e over pairs of unit vectors, so a positive J favours parallel spins. There are 6 couplings, out to 7.5 Å, which take in those of longer bonds. The fit misses the energies by 0.02 meV per spin, where those energies span 4.1 meV per spin.", "All of one atom's couplings add up to: V +3.88 meV. In such a sum each counts as positive where it favours this order. In the model, parallel spins lie 3.5 meV per spin above this order, with the structure held.", "Cooled in UppASD, the model ends in another collinear order, 0.01 meV per spin below this order. That gain is 0.3% of the cooled state's energy. In that state the V–V pairs at 5.55 Å that are parallel in this order have a mean cosine of −1.00, and the V–V pairs at 5.60 Å that are opposed in this order have a mean cosine of +1.00. The gain is under twice what the fit misses its own energies by, so it doesn't show which state is really lower.", "In a classical Monte Carlo (UppASD) the cooled state orders at 3.5 K, against 15 K in mean field. That state isn't the collinear order that was calculated, but is nearly level with it and has no net moment either, so its temperatures are taken for the crystal's. In one direction its order has next to no stiffness, since its layers or chains are hardly coupled or since couplings cancel, and a lone layer or chain of such spins never quite orders. So the Monte Carlo's figure is only an estimate: the temperature at which the order spreads across the finite sample that was simulated, or across one of its layers. Whether and where the real crystal orders would depend on its anisotropy and on quantum fluctuations, which are left out."]}, "run_times": {"this_property": ["r²SCAN+U single point, 13 runs (spin-polarised): from 12 s (14 atoms, 96 k-points) to 35 s (28 atoms, 60 k-points) on 16 vCPUs (AMD EPYC), summing to 5.6 min.", "r²SCAN+U single point (14 atoms, 96 k-points, spin-polarised): 26 s on 4 vCPUs (AMD EPYC).", "UppASD, classical Heisenberg Monte Carlo temperature scan with the model's ground state (2 spins and 14 couplings per cell, supercells of some thousands of spins): 34 s on 16 vCPUs (Intel Xeon).", "Together these used 1.7 vCPU-hours."]}}